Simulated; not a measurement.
{"formula": "ErSF", "space_group": "P4/nmm", "property": "band gap under pressure", "method": {"name": "r²SCAN, from cells of slightly less and more volume with the shape and atoms relaxed, at 0 K", "program": "our DFT code", "known_error": "In our tests of r²SCAN on nine mostly stiff crystals without moments, the gap's dE/d ln V was on average 1.0 eV from the measured one and its dE/dP 7 meV per GPa, though a soft crystal's error per GPa can be many times that; none of those tests used our PAW files with 4f in the core."}, "notes": ["With 4f held in the core, the band edges are those of the other electrons, and the real crystal may have a 4f level between them.", "The remaining notes are on the crystal's structure and ground state.", "Er is calculated as trivalent, with its 4f electrons held in the core, so their moment and levels are left out. Its PAW file is pslibrary's, regenerated with an added f projector that was set by agreement with VASP.", "The gap in r²SCAN is typically 20 to 30% too narrow, by our tests."], "caution": "The crystal's structure or ground state is in some doubt; see the notes after the results.", "values": {"gap_slope_with_pressure_meV_per_GPa": -25.6, "gap_slope_with_log_volume_eV": 3.12, "least_direct_gap_slope_with_log_volume_eV": 3.12, "hydrostatic_bulk_modulus_GPa": 122}, "structure": {"origin_choice": 2, "cell": {"a": 3.722, "c": 6.759}, "sites": [["Er", "2c", 0.25, 0.25, 0.2258], ["S", "2c", 0.25, 0.25, 0.645], ["F", "2a", 0.75, 0.25, 0]], "relaxed_in": "r²SCAN", "starting_structure": "a measured one from the Crystallography Open Database"}, "ground_state": {"method": "r²SCAN", "program": "our DFT code", "energy_above_hull_meV_per_atom": 0, "band_gap_eV": 1.75, "magnetic_order_without_4f_moments": "none"}, "notes_on_the_results": {"notes": ["With 2% less and more volume (steps of 0.02 in ln V), and the shape and atoms relaxed, the pressure changes by +2.54 and −2.33 GPa, which is a bulk modulus of 122 GPa. Each 1% of volume changes a by 0.31% and c by 0.37%.", "The r²SCAN gap changes by −64 meV when squeezed and by +61 meV when stretched, so dE/d ln V is 3.12 eV and dE/dP is −25.6 meV per GPa.", "The gap stays direct, so the least direct gap has nearly the same slope.", "The remaining notes are on the crystal's structure and ground state.", "Learned potentials relaxed some other structures of this formula and put them higher, and DFT didn't calculate them, so one may still be lower."]}, "run_times": {"this_property": ["Our DFT code, r²SCAN relaxation in a fixed cell, 5 runs (6 atoms, 384 k-points): from 10 s (1 step) to 16 s (4 steps) on 4 vCPUs (AMD EPYC), summing to 67 s.", "Our DFT code, r²SCAN single point with band energies, 3 runs (6 atoms, 100 k-points, bands at 43 k-points): 7 s each on 4 vCPUs (AMD EPYC), summing to 21 s.", "Together these used 5.9 vCPU-minutes."]}}